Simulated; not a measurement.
{"formula": "LaInOSe2", "space_group": "P4/nmm", "property": "relaxed structure and formation energy", "method": {"name": "r²SCAN", "program": "dft", "known_error": "On compounds other than oxides and halides in our tests, it missed measured formation enthalpies by 0.06 eV per atom and volumes by 1.6% on average. Its competing phases and elements may have used any of our builds. Put on one zero, their energies agreed within 0.13 meV per atom in nine of ten, but about one magnetic run in fifty ended in another state."}, "notes": ["A learned potential took the relaxation's first steps, and DFT finished it. No distortion of lower symmetry was looked for, except any that an order of spins or orbitals brings, so the crystal may be unstable against one.", "The hull is built from a list of measured and predicted phases of these elements, in the same method. Most of those were relaxed by a learned potential and then loosely by DFT, which in a few left the potential's cell as it was.", "A label such as Se1 counts that element's sites, in the structure's order.", "The gap in r²SCAN is typically 20 to 30% too narrow, by our tests."], "values": {"formation_energy_eV_per_atom": -2.048, "energy_above_hull_meV_per_atom": 0, "cohesive_energy_eV_per_atom": 4.89, "band_gap_eV": 1.18, "gap_is_direct": false, "least_direct_gap_eV": 1.21, "density_g_per_cm3": 6.16, "volume_Å3_per_atom": 23.05, "magnetic_order": "none", "dimensions_of_bonding": 3, "is_polar": false, "nearest_neighbours_Å": {"La–O": 2.4, "In–Se": 2.51}, "neighbours": {"La": "4 O at 2.40 Å and 4 Se at 3.31 Å [1 more Se at 3.99 Å]", "In": "6 Se (1 at 2.51, 1 at 2.64 and 4 at 2.94 Å)", "O": "4 La at 2.40 Å", "Se1": "5 In (1 at 2.64 and 4 at 2.94 Å)", "Se2": "1 In at 2.51 Å and 4 La at 3.31 Å"}, "shortest_distances_of_other_pairs_Å": {"La–La": 3.8}, "lowest_mixture_of_other_formulas": [{"formula": "In2Se3", "space_group": "P6_1", "share_of_atoms": 0.5, "formation_energy_eV_per_atom": -0.692, "structure_is_from": "the Materials Project"}, {"formula": "La2O2Se", "space_group": "P-3m1", "share_of_atoms": 0.5, "formation_energy_eV_per_atom": -3.395, "structure_is_from": "the Materials Project"}], "energy_above_that_mixture_meV_per_atom": -4}, "structure": {"origin_choice": 2, "cell": {"a": 4.134, "c": 13.49}, "sites": [["La", "2c", 0.25, 0.25, 0.0901], ["In", "2c", 0.25, 0.25, 0.6085], ["O", "2a", 0.75, 0.25, 0], ["Se", "2c", 0.25, 0.25, 0.4129], ["Se", "2c", 0.25, 0.25, 0.7944]], "relaxed_in": "r²SCAN", "before_relaxation": {"source": "a calculated one, made by putting other elements into a structure from the Materials Project or the Crystallography Open Database and relaxing it with the learned potential PET-OMat", "space_group": "P4/nmm", "origin_choice": 2, "cell": {"a": 4.16, "c": 13.523}, "sites": [["La", "2c", 0.25, 0.25, 0.0898], ["In", "2c", 0.25, 0.25, 0.6083], ["O", "2a", 0.75, 0.25, 0], ["Se", "2c", 0.25, 0.25, 0.412], ["Se", "2c", 0.25, 0.25, 0.7956]]}}, "notes_on_the_results": {"notes": ["Through its 4 O and 4 Se, La shares faces with 4 La, edges with 4 La, and corners with 4 La and 4 In. Through its 6 Se, In shares edges with 8 In, and corners with 4 La and 4 In (In–Se–In 169°).", "The formation energy is relative to double hcp La, tetragonal In, O₂ molecules and trigonal Se.", "Another structure of this formula, one built by analogy with a form of LaGaOSe₂, in space group Aem2, lies 2 meV per atom below the crystal, which counts as a tie, and has nearly the same volume.", "No moments survive from a start with parallel spins.", "The band gap is indirect, from Γ to Z. At their nearest, the two edges' k-points lie 0.23 Å⁻¹ apart. The least direct gap lies at a point near k = (0, 0, 0.19). Here k is in the reciprocal axes of the conventional cell."]}, "run_times": {"relaxation_and_ground_state": ["The learned potential PET-MAD, first guess at the structure, which DFT may not use (10 atoms): 11 s on 4 vCPUs (AMD EPYC).", "r²SCAN single point, 2 runs (10 atoms): 6 s (36 k-points, spin-polarised) and 19 s (243 k-points) on 4 vCPUs.", "r²SCAN relaxation (10 atoms, 36 k-points, 5 steps): 19 s on 4 vCPUs (Intel Xeon Platinum 8124M).", "r²SCAN single point with band energies, 3 runs (10 atoms, 36 k-points): from 9 s (bands at 19 k-points) to 19 s (bands at 69 k-points) on 4 vCPUs (AMD EPYC), summing to 37 s.", "Together these used 6.1 vCPU-minutes."]}}